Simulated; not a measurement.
{"formula": "Ba2AmWO6", "space_group": "C2/m", "property": "effective masses", "method": {"name": "r²SCAN+U without spin–orbit coupling or phonons, as the bare bands' conductivity masses, averaged over each edge's carriers at 300 K", "program": "The DFT code and BoltzTraP2 26.3.1"}, "notes": ["A carrier's mass is the harmonic mean over directions.", "The distance to the next band is the least at one k-point, among the states within 0.1 eV of the edge.", "The moments are held in their order, which a real crystal may have lost at 300 K. Another order, even of nearly the same energy, can halve or double a heavy mass.", "Values are capped at 50 mₑ. A heavier mass is only rough, and the interpolation's noise can make it far too light.", "These masses can depend strongly on the U, and with the same U two codes differed by a quarter in one of our tests. Real carriers in such a crystal may hop as small polarons, which are left out.", "In reality an actinide's 5f bands are much changed by spin–orbit coupling and by correlation, which are left out, so the figures for any edge that is made of them are only a rough guide.", "The remaining notes are on the crystal's structure and ground state.", "The crystal's structure is within 0.1 Å of space group I4/m.", "Nearly all the compounds of Am from which the hull is built are copies of like elements' compounds, so a missing competing phase is likelier than usual.", "A partly filled 5f shell has several states in r²SCAN, and a calculation can end in one that is up to 0.1 eV per atom above the lowest, with another gap and another ranking of the magnetic orders. An order of the 5f electrons can distort a crystal far more here than it really does: in our tests it strained a cubic one by 3.5%. In our tests against measurement, r²SCAN bound trivalent americium too weakly, by about 0.8 eV for each Am atom, and tetravalent by 0.4. So it can make americium divalent where it really isn't.", "The ground state's moments on americium are the spins alone, without the orbital moments that spin–orbit coupling brings. In trivalent americium, the usual kind, the orbital moment cancels the spin, so americium may really have no moment.", "r²SCAN puts the filled 5f levels of americium too high and the empty ones too low, so the real gap may be much wider than r²SCAN's, as it was by 1.5 to 2 eV in our tests of three dioxides.", "The ground state's two gaps alone don't show whether spin–orbit coupling has inverted the bands.", "With spin–orbit coupling a gap in r²SCAN+U is usually too narrow, unless the bands are inverted, so it needn't be nearer the real one than the gap without.", "The magnetic orders were compared without spin–orbit coupling, which is strong on W, and can change which is lowest.", "r²SCAN+U can choose the wrong magnetic order, or give one to a crystal that really has none."], "caution": "Some of these results are doubtful; see the notes after them.", "structure": {"cell": {"a": 8.468, "b": 8.671, "c": 5.981, "beta": 134.94}, "sites": [["Ba", "4g", 0, 0.2523, 0], ["Am", "2c", 0, 0, 0.5], ["W", "2d", 0, 0.5, 0.5], ["O", "4h", 0, 0.2675, 0.5], ["O", "4i", 0.2378, 0, 0.053], ["O", "4i", 0.3057, 0, 0.5815]], "relaxed_in": "r²SCAN+U (U = 3 eV on W)", "starting_structure": "a calculated one, made by putting other elements into a structure from the Materials Project or the Crystallography Open Database, with its cell estimated from like compounds, by learned potentials and a fit to DFT's volumes"}, "values": {"electron_mass_mₑ": 2.0, "electron_masses_by_direction_mₑ": {"along b": 1.4, "along a": 1.5, "normal to the ab plane": 15}, "electron_density_of_states_mass_mₑ": 3.8, "effective_density_of_conduction_states_at_300_K_per_cm3": 1.8e+20, "distance_to_the_next_conduction_band_of_its_spin_eV": 0.24, "hole_mass_mₑ": 4.1, "hole_masses_by_direction_mₑ": {"normal to the ab plane": 1.9, "along b": 5.3, "along a": "over 50"}, "hole_density_of_states_mass_mₑ": 5.9, "effective_density_of_valence_states_at_300_K_per_cm3": 3.6e+20, "distance_to_the_next_valence_band_of_its_spin_eV": 0.04}, "ground_state": {"method": "r²SCAN+U", "program": "dft", "energy_above_hull_meV_per_atom": 20, "magnetic_order": "antiferromagnetic"}, "notes_on_the_results": {"notes": ["Spin–orbit coupling, which is left out, takes much of r²SCAN+U's gap, so the real masses may be far from these, and even several times lighter.", "Holes: 1.89 mₑ normal to the ab plane, 5.27 along b and 60 along a, with a harmonic mean of 4.08. Their density-of-states mass, with all bands and valleys, is 5.93 mₑ. At the edge's own wavevector, the next band of its spin lies 0.05 eV lower. Among the states within 0.1 eV of the edge, that vertical distance falls to about 0.04 eV.", "The gap of these bands, 0.39 eV, is well under HSE06's, 0.92, but HSE06 can overstate the gaps of such compounds, so either may be the nearer.", "The real crystal may be a metal, without these band edges.", "The magnetic cell is twice as large as the crystal's primitive cell. That folds the bands, so the next band can be the same one, brought from another wavevector.", "The remaining notes are on the crystal's structure and ground state.", "The crystal's relaxation began in space group I4/m with 10 atoms in the primitive cell, and didn't keep that symmetry.", "The lowest calculated mixture of competing phases rests on the fitted energy of W, with which that metal's compounds are usually off by 0.1 eV for each of its atoms, and seldom by over 0.3. Alloys and other metal-rich compounds of W are left out in r²SCAN+U, and one of them might lower the mixture.", "Against the structure on which the magnetic orders were first compared, the lowest one's relaxation shifts atoms by up to 0.07 Å."], "on_the_method": {"known_error": "We have no test on magnets or on bands as narrow as its holes', whose masses depend strongly on the functional and the U, and whose real carriers often hop as small polarons."}}, "run_times": {"this_property": ["r²SCAN+U single point with band energies, 5 runs (20 atoms, 256 k-points, spin-polarised): from 78 s to 4.9 min (both of those: bands at 320 k-points) on 16 vCPUs, summing to 14 min.", "BoltzTraP2, band interpolation and Boltzmann transport (20 atoms, 12 bands, 563 irreducible k-points): 6 s on 4 vCPUs (AMD EPYC).", "Together these used 3.7 vCPU-hours."]}}